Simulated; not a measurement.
{"formula": "Na2UF6", "space_group": "P-3", "property": "relaxed structure and formation energy", "method": {"name": "r²SCAN+U (U = 1 eV on uranium)", "program": "dft", "known_error": "On oxides and halides of Ce and uranium in our tests, it missed measured formation enthalpies by 0.04 eV per atom on average."}, "notes": ["The values with spin–orbit coupling rest on a further run, with no atom moved and the spins started along c. All the others leave it out.", "The hull is built from a list of measured and predicted phases of these elements, in the same method. Most of those were relaxed by a learned potential and then loosely by DFT, which in a few left the potential's cell as it was.", "The energies of the metals with a U, and of O₂, F₂ and Cl₂, each have a shift that is fitted to measured formation enthalpies.", "In our tests on fluorides of Cr and Co, the method favoured the metal's higher valence by about 0.2 eV per metal atom, which bears on the energy above the hull.", "A label such as Na1 counts that element's sites, in the structure's order.", "The formation energy is relative to bcc Na, uranium's fitted energy and F₂'s fitted energy.", "The moments on uranium are the spins alone, without the orbital moment, which opposes the spin and is usually as large or larger. The real moments on uranium, and their order, may be quite different, or they may vanish.", "Uranium has no stable isotope, so this crystal is radioactive.", "The formation energy isn't corrected for spin–orbit coupling.", "In our tests on UO₂, CeO₂ and CeF₃, the gap in r²SCAN+U was about 1 to 3 eV too narrow (against the measured gaps in Chen and Kaltsoyannis, J. Phys. Chem. C 126, 11426, 2022; Lukens et al., Chemical Science, 2023; and Itoh et al., Journal of Luminescence, 2009).", "With spin–orbit coupling a gap in r²SCAN+U is usually too narrow, so it needn't be nearer the real one than the gap without.", "r²SCAN+U can choose the wrong magnetic order, or give one to a crystal that really has none."], "caution": "Some of these results are doubtful; see the notes after them.", "structure": {"cell": {"a": 6.085, "c": 7.165}, "sites": [["Na", "1a", 0, 0, 0], ["Na", "1b", 0, 0, 0.5], ["Na", "2d", "1/3", "2/3", 0.1255], ["U", "2d", "1/3", "2/3", 0.6428], ["F", "6g", 0.0841, 0.3917, 0.393], ["F", "6g", 0.0925, 0.384, 0.8559]], "relaxed_in": "r²SCAN+U (U = 1 eV on uranium)", "before_relaxation": {"source": "a measured one from the Crystallography Open Database", "space_group": "P3", "cell": {"a": 6.112, "c": 7.24}, "sites": [["Na", "1a", 0, 0, 0], ["Na", "1a", 0, 0, 0.4798], ["Na", "1b", "1/3", "2/3", 0.097], ["Na", "1c", "2/3", "1/3", 0.8898], ["U", "1b", "1/3", "2/3", 0.6532], ["U", "1c", "2/3", "1/3", 0.3717], ["F", "3d", 0.0808, 0.6834, 0.4028], ["F", "3d", 0.0924, 0.6978, 0.8757], ["F", "3d", 0.3754, 0.0912, 0.1652], ["F", "3d", 0.3809, 0.0801, 0.6082]]}}, "values": {"formation_energy_eV_per_atom": -3.62, "energy_above_hull_meV_per_atom": 0, "band_gap_eV": 2.09, "gap_is_direct": true, "least_direct_gap_eV": 2.09, "density_g_per_cm3": 5.75, "volume_Å3_per_atom": 12.76, "magnetic_order": "antiferromagnetic", "kind_of_order_is_decided_in_this_method": false, "net_moment_μB_per_formula_unit": 0.0, "band_gap_with_spin_orbit_eV": 1.76, "dimensions_of_bonding": 3, "is_polar": false, "nearest_neighbours_Å": {"U–F": 2.22, "Na–F": 2.3}, "neighbours": {"Na1": "6 F at 2.35 Å [NaF₆ octahedron, angles 78 to 102°]", "Na2": "6 F at 2.30 Å", "Na3": "9 F (3 at 2.45, 3 at 2.50 and 3 at 2.51 Å) [NaF₉ tricapped trigonal prism]", "U": "9 F (3 at 2.22 and 6 at 2.40 Å) [UF₉ tricapped trigonal prism]", "F1": "2 Na at 2.30 and 2.50 Å and 2 U at 2.40 Å", "F2": "1 U at 2.22 Å and 3 Na (1 at 2.35, 1 at 2.45 and 1 at 2.51 Å)"}, "shortest_distances_of_other_pairs_Å": {"Na–U": 3.46, "Na–Na": 3.58}, "lowest_mixture_of_other_formulas": [{"formula": "NaUF5", "space_group": "Pnma", "share_of_atoms": 0.778, "formation_energy_eV_per_atom": -3.773, "structure_is_from": "OQMD"}, {"formula": "NaF", "space_group": "Fm-3m", "share_of_atoms": 0.222, "formation_energy_eV_per_atom": -2.962, "structure_is_from": "the Materials Project"}], "energy_above_that_mixture_meV_per_atom": -26}, "measured": ["The calculation began from the structure of COD 1001038 (Cousson et al., Acta Crystallographica B, 1979, doi:10.1107/S0567740879005872).", "Measured on Na2UF6 (α, cubic fluorite, Fm-3m): density 5.08 g/cm³ (X-ray diffraction).", "Measured on Na2UF6 (P3): volume 13.01 Å³/atom (diffraction)."], "notes_on_the_results": {"notes": ["DFT reaches this structure both by itself and after a learned potential has taken the relaxation's first steps. No distortion of lower symmetry was looked for, except any that an order of spins or orbitals brings, so the crystal may be unstable against one.", "The lowest orders that were compared lie within 1 meV per magnetic atom of each other, so in this method the crystal would order only below about 10 K, if at all, unless other pairs of spins couple more strongly.", "The crystal's relaxation began in space group P3 with 18 atoms in the primitive cell, and ended within 0.03 Å of the higher symmetry of space group P-3.", "Through its 6 F, Na1 shares edges with 6 Na, and corners with 6 U. Through its 6 F, Na2 shares edges with 6 U, and corners with 6 Na (Na–F–Na 134°). Through its 9 F, Na3 shares faces with 2 U, edges with 6 Na and 3 U, and corners with 3 Na. Through its 9 F, U shares faces with 2 Na, edges with 6 Na and 3 U, and corners with 3 Na.", "Another structure of this formula, a measured one (COD 1001038) in space group P3, is level with the crystal, and has nearly the same volume.", "The magnetic order is undecided, since the lowest states are too close to rank with confidence.", "The gap depends on the order: in r²SCAN+U and on the same k-points, another state, with a net moment of 2.0 μB per formula unit, has a gap that is 0.14 eV narrower.", "Occupations of the f shells' natural orbitals, out of 1 for each spin, with U = 1 eV on uranium: U, majority 1.00, 0.99, 0.07 × 2, 0.06 × 2, 0.05 and minority 0.06 × 3, 0.05 × 2, 0.02 × 2. These 5f orbitals are found without spin–orbit coupling, which would mix them, so the real states are combinations of them.", "The electrons with a U may settle in several states, and this is the lowest that a search found in this cell.", "The band gap is direct, at a point near k = (0.33, 0.32, 0.47). The valence bands are as high at a point near k = (0.65, −0.33, 0.03), to within 0.01 eV. The conduction bands are as low at L, to within 0.01 eV. Here k is in the reciprocal axes of the conventional cell."]}, "run_times": {"relaxation_and_ground_state": ["r²SCAN+U single point, 9 runs (18 atoms): from 10 s (4×4×4 k-mesh, light settings) to 82 s (4×4×4 k-mesh, spin-polarised) on 4 vCPUs (AMD EPYC), summing to 5.1 min.", "r²SCAN+U single point, 7 runs (spin-polarised): from 11 s to 46 s (both of those: 36 atoms, 32 k-points, light settings) on 16 vCPUs (AMD EPYC), summing to 3.4 min.", "r²SCAN+U search for the lowest filling of the orbitals, 3 runs (18 atoms, 12 k-points, spin-polarised, light settings): 18 s to 5.8 min each on 4 vCPUs (AMD EPYC), summing to 6.6 min.", "r²SCAN+U relaxation, 6 runs (spin-polarised): from 78 s (18 atoms, 180 k-points, 2 steps) to 3.4 min (36 atoms, 32 k-points, 13 steps) on 16 vCPUs (AMD EPYC), summing to 12 min.", "r²SCAN+U single point with band energies, 2 runs (18 atoms, 180 k-points, spin-polarised): 44 s (bands at 54 k-points) and 45 s (bands at 76 k-points) on 16 vCPUs (AMD EPYC).", "r²SCAN+U single point with band energies (18 atoms, 36 k-points, bands at 12 k-points, spin-polarised): 42 s on 4 vCPUs (AMD EPYC).", "r²SCAN+U+SOC single point with band energies, 2 runs (18 atoms, 36 k-points): 61 s (bands at 12 k-points) and 5.7 min (with a search for the band edges over many further k-points) on 16 vCPUs (AMD EPYC).", "Together these used 7.2 vCPU-hours."]}}